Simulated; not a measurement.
{"formula": "NbOI2Cl", "space_group": "C2", "property": "refractive index and optical absorption", "method": {"name": "r²SCAN+rVV10 by independent particles, moved to HSE06's gap, without excitons, local fields, phonons or spin–orbit coupling", "program": "dft", "known_error": "In our tests on 54 crystals with direct gaps over 1.2 eV, it missed the refractive index measured below the gap by 3% on average, while Abbe numbers were about a quarter too high, and absorption near the edge was often only half the measured."}, "notes": ["Local fields would lower the index and the absorption most for light polarised perpendicular to its chains. If p, d or f levels of I form a band edge, spin–orbit coupling mixes them, which can brighten a weak or forbidden transition, though not one that parity forbids, and can shrink the spread between polarisations.", "The onsets share the error of HSE06's gap. We have no test on such crystals, and in our tests on other compounds of early transition metals HSE06 was usually wider than the measured gap, mostly an edge of absorption, by 0.4 to 1.0 eV.", "Coordinates of k are in the reciprocal axes of the conventional cell.", "The remaining notes are on the crystal's structure and ground state.", "The gap of a halide in r²SCAN+rVV10 is typically 25 to 35% too narrow, by our tests.", "With spin–orbit coupling a gap in r²SCAN+rVV10 is usually too narrow, so it needn't be nearer the real one than the gap without."], "caution": "Some of these results are doubtful; see the notes after them.", "values": {"refractive_index_at_long_wavelengths": 2.55, "electronic_permittivity": 6.48, "refractive_index_at_589_nm": 3.2, "refractive_index_at_589_nm_by_polarisation": {"along b": 2.99, "at 48° from c": 3.04, "at 20° from a": 3.53}, "birefringence_at_long_wavelengths": 0.225, "birefringence_at_589_nm": 0.544, "abbe_number": null, "onset_of_direct_absorption_at_1_per_μm_eV": 2.01, "onset_above_band_gap_eV": 0.16, "onset_of_direct_absorption_at_10_per_μm_eV": 2.41, "direct_absorption_at_589_nm_per_μm": 1.7, "efficiency_of_an_ideal_solar_cell_0.5_μm_thick_by_direct_absorption_percent": 21.0}, "structure": {"cell": {"a": 14.323, "b": 3.888, "c": 11.782, "beta": 117.94}, "sites": [["Nb", "4c", 0.1125, 0, 0.1791], ["O", "4c", 0.1054, 0.5343, 0.1688], ["I", "4c", 0.1047, 0.0396, 0.4001], ["I", "4c", 0.1802, 0.5404, 0.7372], ["Cl", "4c", 0.0872, 0.0463, 0.9495]], "relaxed_in": "r²SCAN+rVV10", "starting_structure": "a calculated one, made by putting other elements into a structure from the Materials Project or the Crystallography Open Database and relaxing it with the learned potential PET-OMat"}, "ground_state": {"method": "r²SCAN+rVV10", "program": "dft", "energy_above_hull_meV_per_atom": 2, "magnetic_order": "none"}, "notes_on_the_results": {"notes": ["Every transition is moved up by 0.52 eV, which makes the least direct gap 1.88 eV, as in HSE06. The band gap in HSE06 is 1.85 eV, and without phonons nothing is absorbed between the two.", "The transition across r²SCAN+rVV10's least direct gap, at a point near k = (0.25, 0, 0.03), is weak: its Kane energy 2|p|²/m is 0.03 eV, as a mean over polarisations. The first transition at that point whose mean Kane energy is 1 eV or more lies 1.16 eV higher.", "Some polarisation reaches 1 per μm at 1.92 eV, and at 2.05 eV all of them do, a spread of 0.13 eV. The first polarisation lies at 46° from c and the last along a, 74° apart. In between, the strongest absorption falls back to 1.7 per μm, at 2.04 eV.", "Up to 9 eV, the mean ε₂, smoothed by 0.1 eV, has peaks of 11 at 2.9 eV, 3.7 at 4.5 eV and 4.7 at 6.1 eV.", "Light of 589 nm lies above the direct gap, so the index there is the real part of a complex one, which we haven't tested and which can change fast with the wavelength. The mean index rises by 0.9311 from 656 to 486 nm, for an Abbe number of 2.4, which doesn't count, since the crystal absorbs at or near those wavelengths.", "Sunlight (AM1.5G) offers 18.2 mA/cm² above the band gap of 1.85 eV, of which a film 500 nm thick on a mirror, with no reflection at its front, absorbs 14.8. With only the radiative loss of a perfect absorber with that gap, a film's efficiency would be 21.0%.", "Spin–orbit coupling, which is left out, narrows the least direct gap by 0.14 eV, and may move the onsets by as much."]}, "run_times": {"this_property": ["HSE06 single point with band energies (10 atoms, 54 k-points, bands at 7 k-points): 41 s on 16 vCPUs (Intel Xeon).", "r²SCAN+rVV10 single point with independent-particle optics (10 atoms, 54 k-points, 122 bands, k·p interpolation between the k-points): 84 s on 4 vCPUs (Intel Xeon).", "r²SCAN+rVV10 single point with independent-particle optics (10 atoms, 54 k-points, 1 k-point for the optics, 27 empty bands): 63 s on 4 vCPUs (Intel Xeon).", "Together these used 21 vCPU-minutes."]}}